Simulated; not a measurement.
{"formula": "Sc3Zr2NbN6", "space_group": "C2/m", "property": "band gap", "method": {"name": "HSE06, without phonons or spin–orbit coupling", "program": "dft", "known_error": "In our tests HSE06 closed several narrow gaps, of up to 0.3 eV, and an optical one of 0.75 eV. A zero can also be false where the real crystal has a lower symmetry."}, "notes": ["The calculation keeps the crystal's symmetry, so it could miss a gap that needs orbitals or charges to order, or atoms to pair."], "structure": {"cell": {"a": 5.503, "b": 9.529, "c": 5.546, "beta": 109.37}, "sites": [["Sc", "2a", 0, 0, 0], ["Sc", "4g", 0, 0.3337, 0], ["Zr", "4h", 0, 0.1672, 0.5], ["Nb", "2d", 0, 0.5, 0.5], ["N", "4i", 0.2509, 0, 0.752], ["N", "8j", 0.2503, 0.1664, 0.2501]], "relaxed_in": "r²SCAN", "starting_structure": "a calculated one from the Alexandria database"}, "values": {"band_gap_eV": 0.0}, "ground_state": {"method": "r²SCAN", "program": "dft", "energy_above_hull_meV_per_atom": 60, "band_gap_eV": 0.0, "magnetic_order": "none"}, "run_times": {"this_property": ["HSE06 single point with band energies (12 atoms, 5×5×5 k-mesh, bands at 8 k-points): 27 s on 16 vCPUs (AMD EPYC).", "HSE06 single point (12 atoms, 5×5×5 k-mesh): 23 s on 16 vCPUs (AMD EPYC).", "Together these used 13 vCPU-minutes."]}}